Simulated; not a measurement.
{"formula": "YCo2AsN", "space_group": "Cmcm", "property": "electric field gradients and quadrupole couplings", "method": {"name": "r²SCAN", "program": "dft", "known_error": "In our tests on 74 crystals, none a known magnet or with a U, 83 quadrupole couplings lay typically 10% from the measured ones, but small ones can be far off, and in four salts with nearly degenerate d orbitals Fe's Mössbauer splittings were mostly 1.6 to 3 times too large."}, "notes": ["The gradients are for atoms at rest. Vzz is the tensor's principal value of largest size. A coupling is the size of eQVzz/h, for the isotope's tabulated quadrupole moment Q (Stone, IAEA, INDC(NDS)-0833, 2021).", "The gradients are those of the magnetic state, whose order, uneven filling of the orbitals or slight distortion can give a site a gradient or an asymmetry that the structure's symmetry forbids. Where it makes a site's atoms differ, the largest is given. An NQR line leaves out the hyperfine field of that order, which would split it.", "The remaining notes are on the crystal's structure and ground state.", "r²SCAN can give a metal moments that are too large, or that the real one lacks, and can choose the wrong order.", "r²SCAN puts the magnetic metals Cr, Fe and Co too low in energy beside many of their compounds, so this crystal's energy above the hull may be too high."], "caution": "Some of these results are doubtful; see the notes after them.", "values": {"sites": {"Y": {"Vzz_1e21_V_per_m2": 6.73, "asymmetry": 0.23}, "Co": {"Vzz_1e21_V_per_m2": 1.19, "asymmetry": 0.78, "isotope": "59Co", "quadrupole_coupling_size_MHz": 12.1, "highest_NQR_line_MHz": 2.43}, "As": {"Vzz_1e21_V_per_m2": 2.11, "asymmetry": 0.16, "Vzz_axis": "along b", "isotope": "75As", "quadrupole_coupling_size_MHz": 15.9, "highest_NQR_line_MHz": 7.96}, "N": {"Vzz_1e21_V_per_m2": 0.79, "asymmetry": 0.53, "isotope": "14N", "quadrupole_coupling_size_MHz": 0.389, "highest_NQR_line_MHz": 0.343}}}, "structure": {"cell": {"a": 3.537, "b": 11.062, "c": 6.804}, "sites": [["Y", "4c", 0, 0.4643, 0.25], ["Co", "8f", 0, 0.1633, 0.0503], ["As", "4c", 0, 0.735, 0.25], ["N", "4a", 0, 0, 0]], "relaxed_in": "r²SCAN", "starting_structure": "a guess, made by putting other elements into another crystal's structure, and relaxing or resizing it with learned potentials"}, "ground_state": {"method": "r²SCAN", "program": "dft", "energy_above_hull_meV_per_atom": 83, "magnetic_order": "antiferromagnetic"}, "notes_on_the_results": {"notes": ["By Löwdin's projections, As's p orbital along the axis of Vzz holds 1.27 electrons, and the two across it 1.30 each on average. These counts move charge from anions to cations, so they compare only between sites with like neighbours, and to about 0.03 electron. In our tests an imbalance of under 0.2 electron followed the gradient poorly.", "At Y, Co and N, a coarser mesh of k-points may change the gradient by up to a quarter, or by 0.04 × 10²¹ V/m² where it is small."]}, "run_times": {"this_property": ["r²SCAN single point with electric field gradients, 2 runs (10 atoms, spin-polarised): 2.1 min (1,440 k-points) and 3.1 min (2,916 k-points) on 16 vCPUs (AMD EPYC).", "r²SCAN single point (10 atoms, 750 k-points, spin-polarised): 84 s on 16 vCPUs (AMD EPYC).", "Together these used 1.8 vCPU-hours."]}}